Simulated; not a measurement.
{"series": "Dopants on 1.56% of the P sites of AlP (3.8×10²⁰ cm⁻³)", "what_changes": "the dopant", "about": "These values are gathered from the members' own records, and the series may have further members that aren't given here. A pair of members is compared in the methods that have both. The methods disagree on it if two put it in opposite orders, each by more than any stated margin, and it's otherwise too close to tell if one is within that margin. Signs are counted likewise. A percentage is null where the mean size is within the margin. Agreement between methods doesn't show that they're right.", "quantities": [{"quantity": "free electrons for each dopant, with holes negative", "methods_and_checks": ["Plane-wave PAW calculations in VASP 6.6.1 (our patched build) of ordered supercells with the undoped lattice, on r²SCAN's structures (with rVV10 in a layered host), with no spin–orbit coupling. Our own script unfolds their bands onto the host's."], "members": [{"member": "C", "r²SCAN": -1.0, "TASK": -1.0, "LAK": -1.0}, {"member": "O", "note": "It lowers its site's symmetry to the point group 3m. In r²SCAN, TASK and LAK it has a moment. In r²SCAN, TASK and LAK other states lie between the host's edges, so the cell's own gap is narrower.", "r²SCAN": 0.0, "TASK": 0.0, "LAK": 0.0}, {"member": "Si", "note": "Another site or form lies close, and the other methods might prefer it. In r²SCAN, TASK and LAK it has a moment. In r²SCAN, TASK and LAK its carriers are neither clearly free nor clearly bound. In r²SCAN, TASK and LAK a band edge isn't well defined."}, {"member": "S", "HSE06": 1.0, "r²SCAN": 1.0, "TASK": 1.0, "LAK": 1.0}, {"member": "Ge", "note": "It lowers its site's symmetry to the point group 3m. Another site or form lies close, and the other methods might prefer it. In r²SCAN, TASK and LAK it has a moment. In r²SCAN, TASK and LAK a band edge isn't well defined.", "r²SCAN": 0.0, "TASK": 0.0, "LAK": 0.0}, {"member": "Se", "HSE06": 1.0, "r²SCAN": 1.0, "TASK": 1.0, "LAK": 1.0}, {"member": "Te", "HSE06": 1.0, "r²SCAN": 1.0, "TASK": 1.0, "LAK": 1.0}], "agreement": {"margin": 0.15, "all methods": {"on_each_member's_sign": {"agree": 4, "disagree": 0, "too_close_to_tell": 2}, "on_each_pair's_order": {"agree": 11, "disagree": 0, "too_close_to_tell": 4}}, "TASK against r²SCAN": {"on_each_member's_sign": {"agree": 4, "disagree": 0, "too_close_to_tell": 2}, "on_each_pair's_order": {"agree": 11, "disagree": 0, "too_close_to_tell": 4}, "mean_difference": 0.0, "mean_absolute_difference_as_percent_of_the_mean_size": 0.0, "mean_absolute_difference_in_changes_between_members_as_percent_of_their_mean_size": 0.0}, "LAK against r²SCAN": {"on_each_member's_sign": {"agree": 4, "disagree": 0, "too_close_to_tell": 2}, "on_each_pair's_order": {"agree": 11, "disagree": 0, "too_close_to_tell": 4}, "mean_difference": 0.0, "mean_absolute_difference_as_percent_of_the_mean_size": 0.0, "mean_absolute_difference_in_changes_between_members_as_percent_of_their_mean_size": 0.0}, "HSE06 against r²SCAN": {"on_each_member's_sign": {"agree": 3, "disagree": 0}, "on_each_pair's_order": {"agree": 0, "disagree": 0, "too_close_to_tell": 3}, "mean_difference": 0.0, "mean_absolute_difference_as_percent_of_the_mean_size": 0.0, "mean_absolute_difference_in_changes_between_members_as_percent_of_their_mean_size": null}}}, {"quantity": "the change in the gap between the host's band edges, at the undoped lattice, in eV", "methods_and_checks": ["Plane-wave PAW calculations in VASP 6.6.1 (our patched build) of ordered supercells with the undoped lattice, on r²SCAN's structures (with rVV10 in a layered host), with no spin–orbit coupling. Our own script unfolds their bands onto the host's. None of these functionals has the carriers' dynamical screening, which narrows a real doped crystal's gap, and only the hybrid has part of their exchange. The gap's narrowing by carriers missed our check: for Si in β-Ga₂O₃ and Zn in GaAs, HSE06 gave only about 12% of that inferred from measurements, and the meta-GGAs about 5%. For 11 isovalent dopants in tetrahedral hosts and In₂O₃, HSE06's change of gap, with the lattice free, always had the measured sign, and a median error of 0.02 eV, or 18% (15 to 34% in the meta-GGAs). It missed our check on the differences between one host's dopants. The array's shape matters. For 147 dopants in two shapes of cell, scaled to one concentration, r²SCAN's change of gap differed by a median of 0.012 eV (28% of it), and for one in ten by over 0.04 eV, or more than its own size. The edges are the host's own, at Γ and at X, and each is the mean of any states that the dopant splits, at one k-point of the cell. Its own states, a split-off one or another valley may lie further into the gap."], "members": [{"member": "C", "r²SCAN": -0.009, "TASK": -0.012, "LAK": -0.011}, {"member": "O", "note": "It lowers its site's symmetry to the point group 3m. In r²SCAN, TASK and LAK it has a moment. In r²SCAN, TASK and LAK other states lie between the host's edges, so the cell's own gap is narrower.", "r²SCAN": 0.018, "TASK": 0.024, "LAK": 0.012}, {"member": "Si", "note": "Another site or form lies close, and the other methods might prefer it. In r²SCAN, TASK and LAK it has a moment. In r²SCAN, TASK and LAK its carriers are neither clearly free nor clearly bound. In r²SCAN, TASK and LAK a band edge isn't well defined."}, {"member": "S", "HSE06": -0.022, "r²SCAN": -0.006, "TASK": -0.024, "LAK": -0.006}, {"member": "Ge", "note": "It lowers its site's symmetry to the point group 3m. Another site or form lies close, and the other methods might prefer it. In r²SCAN, TASK and LAK it has a moment. In r²SCAN, TASK and LAK a band edge isn't well defined."}, {"member": "Se", "HSE06": -0.023, "r²SCAN": -0.005, "TASK": -0.023, "LAK": -0.005}, {"member": "Te", "HSE06": -0.034, "r²SCAN": -0.015, "TASK": -0.035, "LAK": -0.016}], "agreement": {"margin": 0.01, "all methods": {"on_each_member's_sign": {"agree": 2, "disagree": 0, "too_close_to_tell": 3}, "on_each_pair's_order": {"agree": 4, "disagree": 0, "too_close_to_tell": 6}}, "TASK against r²SCAN": {"on_each_member's_sign": {"agree": 2, "disagree": 0, "too_close_to_tell": 3}, "on_each_pair's_order": {"agree": 4, "disagree": 0, "too_close_to_tell": 6}, "mean_difference": -0.0106, "mean_absolute_difference_as_percent_of_the_mean_size": 122.6, "mean_absolute_difference_in_changes_between_members_as_percent_of_their_mean_size": 95.7}, "LAK against r²SCAN": {"on_each_member's_sign": {"agree": 2, "disagree": 0, "too_close_to_tell": 3}, "on_each_pair's_order": {"agree": 4, "disagree": 0, "too_close_to_tell": 6}, "mean_difference": -0.0018, "mean_absolute_difference_as_percent_of_the_mean_size": 17.0, "mean_absolute_difference_in_changes_between_members_as_percent_of_their_mean_size": 20.0}, "HSE06 against r²SCAN": {"on_each_member's_sign": {"agree": 1, "disagree": 0, "too_close_to_tell": 2}, "on_each_pair's_order": {"agree": 0, "disagree": 0, "too_close_to_tell": 3}, "mean_difference": -0.0177, "mean_absolute_difference_as_percent_of_the_mean_size": null, "mean_absolute_difference_in_changes_between_members_as_percent_of_their_mean_size": null}}}, {"quantity": "the change in the gap once the lattice is free, in eV", "methods_and_checks": ["Plane-wave PAW calculations in VASP 6.6.1 (our patched build) of ordered supercells with the undoped lattice, on r²SCAN's structures (with rVV10 in a layered host), with no spin–orbit coupling. Our own script unfolds their bands onto the host's. None of these functionals has the carriers' dynamical screening, which narrows a real doped crystal's gap, and only the hybrid has part of their exchange. The gap's narrowing by carriers missed our check: for Si in β-Ga₂O₃ and Zn in GaAs, HSE06 gave only about 12% of that inferred from measurements, and the meta-GGAs about 5%. For 11 isovalent dopants in tetrahedral hosts and In₂O₃, HSE06's change of gap, with the lattice free, always had the measured sign, and a median error of 0.02 eV, or 18% (15 to 34% in the meta-GGAs). It missed our check on the differences between one host's dopants. The array's shape matters. For 147 dopants in two shapes of cell, scaled to one concentration, r²SCAN's change of gap differed by a median of 0.012 eV (28% of it), and for one in ten by over 0.04 eV, or more than its own size. The edges are the host's own, at Γ and at X, and each is the mean of any states that the dopant splits, at one k-point of the cell. Its own states, a split-off one or another valley may lie further into the gap. To that is added the undoped host's change of gap, in r²SCAN, under the strain that would free the doped cell."], "members": [{"member": "C", "r²SCAN": -0.024, "TASK": -0.026, "LAK": -0.025}, {"member": "O", "note": "It lowers its site's symmetry to the point group 3m. In r²SCAN, TASK and LAK it has a moment. In r²SCAN, TASK and LAK other states lie between the host's edges, so the cell's own gap is narrower.", "r²SCAN": 0.007, "TASK": 0.013, "LAK": 0.001}, {"member": "Si", "note": "Another site or form lies close, and the other methods might prefer it. In r²SCAN, TASK and LAK it has a moment. In r²SCAN, TASK and LAK its carriers are neither clearly free nor clearly bound. In r²SCAN, TASK and LAK a band edge isn't well defined."}, {"member": "S", "HSE06": -0.025, "r²SCAN": -0.009, "TASK": -0.026, "LAK": -0.009}, {"member": "Ge", "note": "It lowers its site's symmetry to the point group 3m. Another site or form lies close, and the other methods might prefer it. In r²SCAN, TASK and LAK it has a moment. In r²SCAN, TASK and LAK a band edge isn't well defined."}, {"member": "Se", "HSE06": -0.021, "r²SCAN": -0.004, "TASK": -0.022, "LAK": -0.004}, {"member": "Te", "HSE06": -0.026, "r²SCAN": -0.007, "TASK": -0.027, "LAK": -0.009}], "agreement": {"margin": 0.01, "all methods": {"on_each_member's_sign": {"agree": 1, "disagree": 0, "too_close_to_tell": 4}, "on_each_pair's_order": {"agree": 1, "disagree": 0, "too_close_to_tell": 9}}, "TASK against r²SCAN": {"on_each_member's_sign": {"agree": 1, "disagree": 0, "too_close_to_tell": 4}, "on_each_pair's_order": {"agree": 4, "disagree": 0, "too_close_to_tell": 6}, "mean_difference": -0.0102, "mean_absolute_difference_as_percent_of_the_mean_size": 123.5, "mean_absolute_difference_in_changes_between_members_as_percent_of_their_mean_size": 101.5}, "LAK against r²SCAN": {"on_each_member's_sign": {"agree": 1, "disagree": 0, "too_close_to_tell": 4}, "on_each_pair's_order": {"agree": 4, "disagree": 0, "too_close_to_tell": 6}, "mean_difference": -0.0018, "mean_absolute_difference_as_percent_of_the_mean_size": 17.6, "mean_absolute_difference_in_changes_between_members_as_percent_of_their_mean_size": 20.9}, "HSE06 against r²SCAN": {"on_each_member's_sign": {"agree": 0, "disagree": 0, "too_close_to_tell": 3}, "on_each_pair's_order": {"agree": 0, "disagree": 0, "too_close_to_tell": 3}, "mean_difference": -0.0173, "mean_absolute_difference_as_percent_of_the_mean_size": null, "mean_absolute_difference_in_changes_between_members_as_percent_of_their_mean_size": null}}}, {"quantity": "the lattice's mean linear strain over the dopants' density, in Å³", "methods_and_checks": ["r²SCAN in VASP 6.6.1 (our patched build): the stress of an ordered supercell, relaxed at the undoped lattice, over the host's stiffness. Against measured lattices, for 17 dopants in Si, Ge, diamond, GaAs, GaSb and two oxides, the median error in the strain over the dopants' density was 0.25 Å³, or 9%, with every sign right, which passed our check. In those oxides, Nb's in SrTiO₃ was 1% too large, and Sn's in In₂O₃ 37% too small. It has no layered host."], "members": [{"member": "C", "r²SCAN": -7.03}, {"member": "O", "note": "It lowers its site's symmetry to the point group 3m. In r²SCAN, TASK and LAK it has a moment. In r²SCAN, TASK and LAK other states lie between the host's edges, so the cell's own gap is narrower.", "r²SCAN": -5.4}, {"member": "Si", "note": "Another site or form lies close, and the other methods might prefer it. In r²SCAN, TASK and LAK it has a moment. In r²SCAN, TASK and LAK its carriers are neither clearly free nor clearly bound. In r²SCAN, TASK and LAK a band edge isn't well defined.", "r²SCAN": 2.02}, {"member": "S", "r²SCAN": -1.38}, {"member": "Ge", "note": "It lowers its site's symmetry to the point group 3m. Another site or form lies close, and the other methods might prefer it. In r²SCAN, TASK and LAK it has a moment. In r²SCAN, TASK and LAK a band edge isn't well defined.", "r²SCAN": 2.49}, {"member": "Se", "r²SCAN": 0.55}, {"member": "Te", "r²SCAN": 3.75}]}, {"quantity": "the gap between the cell's own filled and empty bands, at the undoped lattice, in eV", "methods_and_checks": ["Plane-wave PAW calculations in VASP 6.6.1 (our patched build) of ordered supercells with the undoped lattice, on r²SCAN's structures (with rVV10 in a layered host), with no spin–orbit coupling. Our own script unfolds their bands onto the host's. It's over the k-points that were run, and counts the dopant's own bands. It's negative where they overlap, and isn't given where the carriers are clearly free or a band is partly filled."], "members": [{"member": "O", "note": "It lowers its site's symmetry to the point group 3m. In r²SCAN, TASK and LAK it has a moment. In r²SCAN, TASK and LAK other states lie between the host's edges, so the cell's own gap is narrower.", "r²SCAN": 0.41, "TASK": 0.842, "LAK": 0.714}, {"member": "Si", "note": "Another site or form lies close, and the other methods might prefer it. In r²SCAN, TASK and LAK it has a moment. In r²SCAN, TASK and LAK its carriers are neither clearly free nor clearly bound. In r²SCAN, TASK and LAK a band edge isn't well defined."}, {"member": "Ge", "note": "It lowers its site's symmetry to the point group 3m. Another site or form lies close, and the other methods might prefer it. In r²SCAN, TASK and LAK it has a moment. In r²SCAN, TASK and LAK a band edge isn't well defined.", "r²SCAN": 0.204, "TASK": 0.371, "LAK": 0.516}], "agreement": {"margin": 0.01, "all methods": {"on_each_member's_sign": {"agree": 2, "disagree": 0}, "on_each_pair's_order": {"agree": 1, "disagree": 0}}, "TASK against r²SCAN": {"on_each_member's_sign": {"agree": 2, "disagree": 0}, "on_each_pair's_order": {"agree": 1, "disagree": 0}, "mean_difference": 0.299, "mean_absolute_difference_as_percent_of_the_mean_size": 97.6, "mean_absolute_difference_in_changes_between_members_as_percent_of_their_mean_size": 128.6}, "LAK against r²SCAN": {"on_each_member's_sign": {"agree": 2, "disagree": 0}, "on_each_pair's_order": {"agree": 1, "disagree": 0}, "mean_difference": 0.308, "mean_absolute_difference_as_percent_of_the_mean_size": 100.3, "mean_absolute_difference_in_changes_between_members_as_percent_of_their_mean_size": 3.9}}}, {"quantity": "the scattering potential for electrons, in eV Å³", "methods_and_checks": ["Plane-wave PAW calculations in VASP 6.6.1 (our patched build) of ordered supercells with the undoped lattice, on r²SCAN's structures (with rVV10 in a layered host), with no spin–orbit coupling. Our own script unfolds their bands onto the host's. The array folds host states near the conduction edge onto each other, and the dopant's self-consistent potential mixes them. The scattering potential is the root-mean-square matrix element between those that first become nearly level, about 0.00 eV from the edge and 1.15 Å⁻¹ apart, times the cell's volume. Where a second band is nearly level at the same wavevector, the mean includes the element with it too, which may be zero by symmetry. In the Born approximation the rate of scattering between them goes as its square. It isn't a mobility, and says nothing of scattering between other states. It's left out where the dopant mixes them strongly with further levels. It hasn't been checked against measurements."], "members": [{"member": "O", "note": "It lowers its site's symmetry to the point group 3m. In r²SCAN, TASK and LAK it has a moment. In r²SCAN, TASK and LAK other states lie between the host's edges, so the cell's own gap is narrower.", "TASK": 96.0}, {"member": "S", "HSE06": 71.0, "r²SCAN": 65.0, "TASK": 74.0, "LAK": 67.0}, {"member": "Se", "HSE06": 98.0, "r²SCAN": 89.0, "TASK": 110.0, "LAK": 89.0}, {"member": "Te", "HSE06": 120.0, "r²SCAN": 110.0, "TASK": 130.0, "LAK": 110.0}], "agreement": {"margin": 10.0, "all methods": {"on_each_member's_sign": {"agree": 3, "disagree": 0}, "on_each_pair's_order": {"agree": 3, "disagree": 0}}, "HSE06 against TASK": {"on_each_member's_sign": {"agree": 3, "disagree": 0}, "on_each_pair's_order": {"agree": 3, "disagree": 0}, "mean_difference": -8.33, "mean_absolute_difference_as_percent_of_the_mean_size": 8.0, "mean_absolute_difference_in_changes_between_members_as_percent_of_their_mean_size": 16.1}, "r²SCAN against TASK": {"on_each_member's_sign": {"agree": 3, "disagree": 0}, "on_each_pair's_order": {"agree": 3, "disagree": 0}, "mean_difference": -16.7, "mean_absolute_difference_as_percent_of_the_mean_size": 15.9, "mean_absolute_difference_in_changes_between_members_as_percent_of_their_mean_size": 21.4}, "LAK against TASK": {"on_each_member's_sign": {"agree": 3, "disagree": 0}, "on_each_pair's_order": {"agree": 3, "disagree": 0}, "mean_difference": -16.0, "mean_absolute_difference_as_percent_of_the_mean_size": 15.3, "mean_absolute_difference_in_changes_between_members_as_percent_of_their_mean_size": 25.0}}}, {"quantity": "the Fermi level's depth into the conduction band, in eV", "methods_and_checks": ["Plane-wave PAW calculations in VASP 6.6.1 (our patched build) of ordered supercells with the undoped lattice, on r²SCAN's structures (with rVV10 in a layered host), with no spin–orbit coupling. Our own script unfolds their bands onto the host's. The rise of the absorption edge, or of the Fermi level over the valence edge, missed our check: for 10 donors in oxides and GaN, HSE06's was always above the measured one, by a median of 0.24 eV, or 82%, and the meta-GGAs' by 0.23 to 0.29 eV. It had the right order in 39 of the 41 pairs of one lab's samples that differ by over 0.05 eV. Between two shapes of cell, for 120 donors and acceptors in r²SCAN, the dopant's effect on the Fermi level differed by a median of 0.006 eV (2% of its depth), and for one in ten by over 0.04 eV (9%). Its effect on the mass differed by under 4% of the mass for nine in ten."], "members": [{"member": "S", "HSE06": 0.237, "r²SCAN": 0.228, "TASK": 0.239, "LAK": 0.206}, {"member": "Se", "HSE06": 0.234, "r²SCAN": 0.225, "TASK": 0.233, "LAK": 0.204}, {"member": "Te", "HSE06": 0.23, "r²SCAN": 0.222, "TASK": 0.227, "LAK": 0.201}], "agreement": {"margin": 0.03, "all methods": {"on_each_member's_sign": {"agree": 3, "disagree": 0}, "on_each_pair's_order": {"agree": 0, "disagree": 0, "too_close_to_tell": 3}}, "r²SCAN against HSE06": {"on_each_member's_sign": {"agree": 3, "disagree": 0}, "on_each_pair's_order": {"agree": 0, "disagree": 0, "too_close_to_tell": 3}, "mean_difference": -0.00867, "mean_absolute_difference_as_percent_of_the_mean_size": 3.7, "mean_absolute_difference_in_changes_between_members_as_percent_of_their_mean_size": null}, "TASK against HSE06": {"on_each_member's_sign": {"agree": 3, "disagree": 0}, "on_each_pair's_order": {"agree": 0, "disagree": 0, "too_close_to_tell": 3}, "mean_difference": -0.000667, "mean_absolute_difference_as_percent_of_the_mean_size": 0.9, "mean_absolute_difference_in_changes_between_members_as_percent_of_their_mean_size": null}, "LAK against HSE06": {"on_each_member's_sign": {"agree": 3, "disagree": 0}, "on_each_pair's_order": {"agree": 0, "disagree": 0, "too_close_to_tell": 3}, "mean_difference": -0.03, "mean_absolute_difference_as_percent_of_the_mean_size": 12.8, "mean_absolute_difference_in_changes_between_members_as_percent_of_their_mean_size": null}}}, {"quantity": "the electrons' optical mass, in free electron masses", "methods_and_checks": ["Plane-wave PAW calculations in VASP 6.6.1 (our patched build) of ordered supercells with the undoped lattice, on r²SCAN's structures (with rVV10 in a layered host), with no spin–orbit coupling. Our own script unfolds their bands onto the host's. The masses missed our check against measured plasma energies: for 10 pairs of host and dopant, HSE06's median error was 32%, and the meta-GGAs' 19 to 34%. In HSE06, Mo in In₂O₃ got no mass, and counts as a miss. P in Ge was within 1%, Sn in In₂O₃ about 10% too light, C in GaAs 45% too heavy, and Nb in SrTiO₃ 65% too light. Two labs' masses for Al in ZnO themselves differ by a factor of 1.8. Between two shapes of cell, for 120 donors and acceptors in r²SCAN, the dopant's effect on the Fermi level differed by a median of 0.006 eV (2% of its depth), and for one in ten by over 0.04 eV (9%). Its effect on the mass differed by under 4% of the mass for nine in ten."], "members": [{"member": "S", "HSE06": 0.369, "r²SCAN": 0.385, "TASK": 0.37, "LAK": 0.417}, {"member": "Se", "HSE06": 0.367, "r²SCAN": 0.383, "TASK": 0.367, "LAK": 0.414}, {"member": "Te", "HSE06": 0.366, "r²SCAN": 0.382, "TASK": 0.366, "LAK": 0.413}], "agreement": {"margin": 0.03, "all methods": {"on_each_member's_sign": {"agree": 3, "disagree": 0}, "on_each_pair's_order": {"agree": 0, "disagree": 0, "too_close_to_tell": 3}}, "r²SCAN against HSE06": {"on_each_member's_sign": {"agree": 3, "disagree": 0}, "on_each_pair's_order": {"agree": 0, "disagree": 0, "too_close_to_tell": 3}, "mean_difference": 0.016, "mean_absolute_difference_as_percent_of_the_mean_size": 4.4, "mean_absolute_difference_in_changes_between_members_as_percent_of_their_mean_size": null}, "TASK against HSE06": {"on_each_member's_sign": {"agree": 3, "disagree": 0}, "on_each_pair's_order": {"agree": 0, "disagree": 0, "too_close_to_tell": 3}, "mean_difference": 0.000333, "mean_absolute_difference_as_percent_of_the_mean_size": 0.1, "mean_absolute_difference_in_changes_between_members_as_percent_of_their_mean_size": null}, "LAK against HSE06": {"on_each_member's_sign": {"agree": 3, "disagree": 0}, "on_each_pair's_order": {"agree": 0, "disagree": 0, "too_close_to_tell": 3}, "mean_difference": 0.0473, "mean_absolute_difference_as_percent_of_the_mean_size": 12.9, "mean_absolute_difference_in_changes_between_members_as_percent_of_their_mean_size": null}}}, {"quantity": "the electrons' optical mass over that of the undoped host's rigid bands with as many, less one, in %", "methods_and_checks": ["Plane-wave PAW calculations in VASP 6.6.1 (our patched build) of ordered supercells with the undoped lattice, on r²SCAN's structures (with rVV10 in a layered host), with no spin–orbit coupling. Our own script unfolds their bands onto the host's. Between two shapes of cell, for 120 donors and acceptors in r²SCAN, the dopant's effect on the Fermi level differed by a median of 0.006 eV (2% of its depth), and for one in ten by over 0.04 eV (9%). Its effect on the mass differed by under 4% of the mass for nine in ten."], "members": [{"member": "S", "HSE06": -1.0, "r²SCAN": 0.0, "TASK": -1.0, "LAK": 0.0}, {"member": "Se", "HSE06": -2.0, "r²SCAN": -1.0, "TASK": -1.0, "LAK": -1.0}, {"member": "Te", "HSE06": -2.0, "r²SCAN": -1.0, "TASK": -2.0, "LAK": -1.0}], "agreement": {"margin": 8.0, "all methods": {"on_each_member's_sign": {"agree": 0, "disagree": 0, "too_close_to_tell": 3}, "on_each_pair's_order": {"agree": 0, "disagree": 0, "too_close_to_tell": 3}}, "r²SCAN against HSE06": {"on_each_member's_sign": {"agree": 0, "disagree": 0, "too_close_to_tell": 3}, "on_each_pair's_order": {"agree": 0, "disagree": 0, "too_close_to_tell": 3}, "mean_difference": 1.0, "mean_absolute_difference_as_percent_of_the_mean_size": null, "mean_absolute_difference_in_changes_between_members_as_percent_of_their_mean_size": null}, "TASK against HSE06": {"on_each_member's_sign": {"agree": 0, "disagree": 0, "too_close_to_tell": 3}, "on_each_pair's_order": {"agree": 0, "disagree": 0, "too_close_to_tell": 3}, "mean_difference": 0.333, "mean_absolute_difference_as_percent_of_the_mean_size": null, "mean_absolute_difference_in_changes_between_members_as_percent_of_their_mean_size": null}, "LAK against HSE06": {"on_each_member's_sign": {"agree": 0, "disagree": 0, "too_close_to_tell": 3}, "on_each_pair's_order": {"agree": 0, "disagree": 0, "too_close_to_tell": 3}, "mean_difference": 1.0, "mean_absolute_difference_as_percent_of_the_mean_size": null, "mean_absolute_difference_in_changes_between_members_as_percent_of_their_mean_size": null}}}]}